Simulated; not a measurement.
{"formula": "BaNiSn", "space_group": "P2_1/c", "property": "optical response and colour of a metal", "method": {"name": "r²SCAN", "program": "dft", "known_error": "In our tests on 21 metals, its reflectance near 633 nm missed the measured one by 4 percentage points in the median, but by 19 to 28 in copper, TiN and AuAl₂, and in an earlier test by 38 in VN."}, "notes": ["The spectrum is that of independent particles, without local fields or spin–orbit coupling. The free electrons' damping isn't calculated, but taken as 0.1 eV. The transitions between bands are smeared by 0.1 eV, and their lifetimes, which would smooth peaks and dips, are left out.", "A reflectance is a flat surface's at normal incidence, and the colour is that of its mirror reflection in daylight. They and ε are means over polarisations. The film is free-standing and has that mean ε, and the sunlight is AM1.5G. The sphere is far smaller than the wavelength, and a value for a range is a mean over photon energy.", "The lowest plasmon is taken as the first energy at which ε₁ rises through zero with an ε₂ under 2, or under 5 if that zero is sharp. The strongest peak of energy loss can lie far higher. Over 8 eV ε₁ often grazes zero, so the plasmon can be many eV wide, and another zero could have counted. Its energy hasn't been tested against measurement."], "structure": {"cell": {"a": 6.829, "b": 6.891, "c": 8.317, "beta": 122.3}, "sites": [["Ba", "4e", 0.1986, 0.1477, 0.4063], ["Ni", "4e", 0.3974, 0.599, 0.3444], ["Sn", "4e", 0.2952, 0.6484, 0.5923]], "relaxed_in": "r²SCAN", "starting_structure": "a calculated one from the Alexandria database"}, "values": {"unscreened_plasma_energy_of_free_electrons_eV": 1.63, "least_unscreened_plasma_energy_over_polarisations_eV": 1.47, "polarisation_of_plasmon_and_onset": "in the direction in which the crystal conducts best", "lowest_plasmon_eV": 10.69, "interband_onset_eV": null, "reflectance_percent": {"450 nm": 40, "550 nm": 44, "633 nm": 46, "650 nm": 47}, "permittivity_at_633_nm": {"ε1": 0.75, "ε2": 13}, "interband_ε2": {"0.5 eV": 45, "0.75 eV": 35, "1 eV": 30, "1.25 eV": 23, "1.5 eV": 17, "2 eV": 12, "3 eV": 8.6, "5 eV": 5.9}, "colour_CIELAB": {"L*": 73, "a*": -1, "b*": 5, "C*": 5}, "sunlight_absorbed_by_an_opaque_piece_percent": 50, "daylight_through_a_10_nm_film_percent": 36, "width_of_hyperbolic_range_eV": 0.0, "absorption_of_a_small_sphere_in_water_um2_per_um3": {"400 to 700 nm": 22, "700 to 1350 nm": 7.0}, "mean_interband_ε2_from_800_to_2500_nm": 29}, "ground_state": {"method": "r²SCAN", "program": "dft", "energy_above_hull_meV_per_atom": 65, "magnetic_order": "none"}, "notes_on_the_results": {"notes": ["The free electrons' plasma energy is 1.63 eV (1.9 at 26° from c, 1.5 along b and 1.5 at 58° from a). The plasmon is given for light polarised in the direction in which the crystal conducts best. That polarisation's ε₁ first rises through zero at 0.18 eV, but with an ε₂ of 91 that is too damped to count as a plasmon. The lowest zero that is sharp, or has little loss, is the plasmon at 10.69 eV.", "For light polarised in the direction in which the crystal conducts best, the ε₂ of the transitions between bands is already over 1 at 0.3 eV, the lowest energy that is looked at, so no onset is given. A clear window, in which it stays under 1 just above the plasmon, is looked for only where the plasmon lies under 5 eV.", "At 633 nm, by axis, ε is −2.5 + 13i at 6° from c, −0.70 + 12i along b and 5.5 + 14i nearly perpendicular to the bc plane. Depending on the polarisation, the reflectance runs from 42 to 51%, a contrast of 9 points.", "The absorption of a small sphere of it in water has no strong, clear peak between 0.5 and 5 eV, but rises to 74 μm² per μm³ by 5 eV. The sphere's plasmon needs ε₁ near −3.5 and a small ε₂.", "From 2.81 eV to 4.88 eV, ε₁ is negative for one polarisation and positive for another, and that is the widest of several such stretches. But to count as hyperbolic it has to be larger in size than ε₂ in both, and no such range is 0.05 eV wide. Within that stretch it comes nearest at 4.16 eV, where ε is −1.9 + 7.3i at 24° from a and 1.3 + 7.1i at 56° from c."]}, "run_times": {"this_property": ["r²SCAN single point with independent-particle optics (12 atoms, 192 k-points, 96-point k-mesh for the optics, 216 bands, k·p interpolation between the k-points): 79 s on 16 vCPUs (AMD EPYC)."]}}